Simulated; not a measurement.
{"formula": "RbIn(CO3)2", "space_group": "R-3", "property": "refractive index and optical absorption", "method": {"name": "r²SCAN by independent particles, moved to HSE06's gap, without excitons, local fields, phonons or spin–orbit coupling", "program": "dft", "known_error": "In our tests on 54 crystals with direct gaps over 1.2 eV, it missed the refractive index measured below the gap by 3% on average, while Abbe numbers were about a quarter too high, and absorption near the edge was often only half the measured."}, "notes": ["Local fields, which are strong in a molecule or a molecular ion, would lower the index most along its bonds, and can halve the birefringence, though they hardly changed a carbonate's.", "The remaining notes are on the crystal's structure and ground state.", "The gap in r²SCAN is typically 20 to 30% too narrow, by our tests."], "structure": {"cell": {"a": 4.984, "c": 19.69}, "sites": [["Rb", "3a", 0, 0, 0], ["In", "3b", 0, 0, 0.5], ["C", "6c", 0, 0, 0.2277], ["O", "18f", 0.0367, 0.2742, 0.2294]], "relaxed_in": "r²SCAN", "starting_structure": "a guess, made by putting other elements into another crystal's structure, and relaxing or resizing it with learned potentials"}, "values": {"refractive_index_at_long_wavelengths": 1.61, "electronic_permittivity": 2.59, "refractive_index_at_589_nm": 1.62, "refractive_index_at_589_nm_by_polarisation": {"across c": 1.68, "along c": 1.51}, "birefringence_at_long_wavelengths": 0.158, "birefringence_at_589_nm": 0.167, "abbe_number": 56, "onset_of_direct_absorption_at_1_per_μm_eV": 6.06, "onset_above_band_gap_eV": 0.72, "onset_of_direct_absorption_at_10_per_μm_eV": 6.49, "direct_absorption_at_589_nm_per_μm": 0, "efficiency_of_an_ideal_solar_cell_0.5_μm_thick_by_direct_absorption_percent": 0.0}, "ground_state": {"method": "r²SCAN", "program": "dft", "energy_above_hull_meV_per_atom": 0, "magnetic_order": "none"}, "notes_on_the_results": {"notes": ["Every transition is moved up by 1.26 eV, which makes the least direct gap 5.94 eV, as in HSE06. The band gap in HSE06 is 5.34 eV, and without phonons nothing is absorbed between the two.", "The transition across r²SCAN's least direct gap, at Γ, is weak: its Kane energy 2|p|²/m is 0.10 eV, as a mean over polarisations (0.00 across c and 0.30 along c). The first transition at that point whose mean Kane energy is 1 eV or more lies 0.62 eV higher.", "Some polarisation reaches 1 per μm at 5.96 eV, and at 6.38 eV all of them do, a spread of 0.43 eV. By axis, it is first reached at 6.38 eV across c and 5.96 eV along c.", "Up to 13 eV, the mean ε₂, smoothed by 0.1 eV, has peaks of 3.4 at 9.2 eV, 1.1 at 10.5 eV and 1.9 at 12.4 eV.", "The onsets share the error of HSE06's gap. In our tests on crystals other than halides to which it gave 4 to 6 eV, HSE06 missed 14 measured band gaps by 0.4 eV on average, nearly always too narrow, and 28 edges of absorption by as much, either way."]}, "run_times": {"this_property": ["HSE06 single point with band energies (10 atoms, 49 k-points, bands at 3 k-points): 13 s on 16 vCPUs (Intel Xeon).", "r²SCAN single point with independent-particle optics (10 atoms, 196 k-points, 64 bands, k·p interpolation between the k-points): 22 s on 4 vCPUs (Intel Xeon).", "r²SCAN single point with independent-particle optics (10 atoms, 196 k-points, 1 k-point for the optics, 20 empty bands): 9 s on 4 vCPUs (Intel Xeon).", "Together these used 5.5 vCPU-minutes."]}}